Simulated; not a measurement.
{"formula": "Y5ZrRh6", "space_group": "Immm", "property": "electric field gradients and quadrupole couplings", "method": {"name": "r²SCAN", "program": "dft", "known_error": "In our tests on 74 crystals, 83 quadrupole couplings of various elements lay typically 10% from the measured ones, and within 25% four times in five, though small ones can be far off."}, "notes": ["The gradients are for atoms at rest. Vzz is the tensor's principal value of largest size. A coupling is the size of eQVzz/h, for the isotope's tabulated quadrupole moment Q (Stone, IAEA, INDC(NDS)-0833, 2021). A site's number counts its element's sites in the structure's order."], "caution": "Some of these results are doubtful; see the notes after them.", "structure": {"cell": {"a": 4.794, "b": 6.81, "c": 14.388}, "sites": [["Y", "2a", 0, 0, 0], ["Y", "4i", 0, 0, 0.332], ["Y", "4j", 0.5, 0, 0.1659], ["Zr", "2d", 0.5, 0, 0.5], ["Rh", "4h", 0, 0.2329, 0.5], ["Rh", "8l", 0, 0.2592, 0.1596]], "relaxed_in": "r²SCAN", "starting_structure": "a calculated one from the Alexandria database"}, "values": {"sites": {"Y1": {"Vzz_1e21_V_per_m2": -2.44, "asymmetry": 0.93}, "Y2": {"Vzz_1e21_V_per_m2": -0.91, "asymmetry": 0.63}, "Y3": {"Vzz_1e21_V_per_m2": 0.43, "asymmetry": 0.95}, "Zr": {"Vzz_1e21_V_per_m2": 0.49, "asymmetry": 0.36, "Vzz_axis": "along a", "isotope": "91Zr", "quadrupole_coupling_size_MHz": 2.1, "highest_NQR_line_MHz": 0.614}, "Rh1": {"Vzz_1e21_V_per_m2": -0.77, "asymmetry": 0.7}, "Rh2": {"Vzz_1e21_V_per_m2": -0.27, "asymmetry": 0.28}}}, "ground_state": {"method": "r²SCAN", "program": "dft", "energy_above_hull_meV_per_atom": 9, "magnetic_order": "none"}, "notes_on_the_results": {"notes": ["At Zr, a coarser mesh of k-points changes the gradient by 6%.", "At Y1, Y2, Y3, Rh1 and Rh2, a coarser mesh of k-points may change the gradient by up to a quarter, or by 0.04 × 10²¹ V/m² where it is small.", "Where the asymmetry is near 1, Vzz's sign and axis say little."]}, "run_times": {"this_property": ["r²SCAN single point with electric field gradients, 2 runs (12 atoms): 9 s (432 k-points) and 22 s (960 k-points) on 16 vCPUs (AMD EPYC)."]}}